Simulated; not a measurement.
{"formula": "Ti3TaCo2", "space_group": "P4/mmm", "property": "magnetocrystalline anisotropy and orbital moments", "method": {"name": "r²SCAN with spin–orbit coupling, in the projected form, by second variation, summed by tetrahedra", "program": "dft", "known_error": "On 20 ferromagnetic metals in our tests, given their measured structures and orders, it had the measured easy direction for 16 and the anisotropy constant within a factor of two for 10, but another order can reverse its sign. r²SCAN has no unique form for spins that can tilt. On 60 random magnets with small cells, in the DFT code but with smearing, older PAW data and coarser k-meshes, the spin–orbit part in its multicollinear form, which we trust less, differed from the projected form's by a median of 21%, and had the other sign for 6. In the projected form, second variation came within 10% of self-consistent runs for 56 of the 58 of those that had both."}, "notes": ["The anisotropy field is 2K/M, the magnetic hardness is √(K/μ₀M²), and the bound on the energy product is for a coercivity as large as that field.", "With so heavy an element, second variation can be a third off a self-consistent result.", "The anisotropy is for 0 K, and includes the dipolar energy. We haven't tested the orbital moments against measurements.", "An element's sites are numbered as they come in the structure.", "The remaining notes are on the crystal's structure and ground state.", "r²SCAN puts the magnetic metals Cr, Fe and Co too low in energy beside many of their compounds, so one that has been made can seem unstable, most of all where that element is among its competing phases.", "r²SCAN can give a metal moments that are too large, or that the real one lacks, and can choose the wrong order."], "caution": "The crystal's structure or ground state is in some doubt; see the notes after the results.", "structure": {"cell": {"a": 2.984, "c": 9.944}, "sites": [["Ti", "1a", 0, 0, 0], ["Ti", "2g", 0, 0, 0.3023], ["Ta", "1d", 0.5, 0.5, 0.5], ["Co", "2h", 0.5, 0.5, 0.1513]], "relaxed_in": "r²SCAN", "starting_structure": "a calculated one from the Alexandria database"}, "values": {"anisotropy_constant_MJ_per_m3": 0.24, "anisotropy_energy_meV_per_magnetic_atom": 0.066, "easy_axis": "c", "direction_is_clear_of_the_k_point_error": true, "anisotropy_field_T": 2.9, "magnetic_hardness_parameter": 2.64, "bound_on_the_energy_product_kJ_per_m3": 9, "spin_magnetisation_T": 0.21, "orbital_moments_μB": {"spins along c": {"Ti1": -0.013, "Ti2": -0.021, "Ta": -0.003, "Co": 0.046}, "spins along [110]": {"Ti1": -0.019, "Ti2": -0.018, "Ta": 0.006, "Co": 0.047}}}, "ground_state": {"method": "r²SCAN", "program": "dft", "energy_above_hull_meV_per_atom": 27, "magnetic_order": "ferromagnetic", "kind_of_order_is_decided_in_this_method": false}, "notes_on_the_results": {"notes": ["Spin–orbit coupling is added to the collinear state by second variation. In r²SCAN the spin moments within atomic spheres are Ti1 −0.33, Ti2 −0.15, Co 1.40 μB. The magnetic atoms are taken to be those of Co.", "The easy axis is c. Spins at right angles to it, along [110], cost 0.066 meV per magnetic atom more, so K = 0.238 MJ/m³, to within about 0.119 from the k-points and how they are summed.", "In meV per magnetic atom, the energy along [110] less that along c is made of +0.058 from spin–orbit coupling in second variation with smearing, +0.014 from removing the smearing and −0.006 from the dipolar fields between the atoms (without a sample's shape). Half the change in each element's spin–orbit energy is Ti −0.003, Ta +0.017, Co +0.036. That splits what two elements cause together equally between them, and would add up to the first part if second order were exact.", "Orbital moments are means over a site's atoms, projected on orthogonalised (Löwdin) atomic orbitals, in second variation, and positive where parallel to the atom's spin.", "The dipolar part is summed over the spin density of the run without spin–orbit coupling. It leaves out each atom's field on itself, taking an atom to be all the points that lie nearest to it.", "In its projected form, r²SCAN sees the spin density only along the direction that is being tested, so a tilt of the spins away from that direction has no exchange field.", "The finest k-mesh has 13,122 points. The directions' energies are summed on it by tetrahedra, which have no smearing but converge more slowly with the k-mesh. The density, the spin and orbital moments and the elements' shares have a Gaussian smearing of 0.1 eV. The PAW data and the cutoff, of 561 eV, are the defaults of the DFT code.", "The remaining notes are on the crystal's structure and ground state.", "The magnetic order is undecided, since the lowest states are too close to rank with confidence."]}, "run_times": {"this_property": ["r²SCAN single point (6 atoms, 486 k-points, spin-polarised): 13 s on 4 vCPUs (Intel Xeon).", "NumPy and SciPy, dipolar sum over the spin density: 2 s on 4 vCPUs (Intel Xeon).", "r²SCAN single point with force-theorem magnetic anisotropy, continued from the converged state, 2 runs (6 atoms, 486 k-points, spin-polarised): 1.7 min (3,888-point k-mesh for the non-self-consistent bands) and 3.6 min (13,122-point k-mesh for the non-self-consistent bands) on 4 vCPUs (Intel Xeon).", "Together these used 22 vCPU-minutes."]}}